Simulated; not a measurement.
{"formula": "TlPuSe4", "space_group": "P4/nbm", "property": "orbital make-up of the electronic states", "method": {"name": "r²SCAN+rVV10, with Löwdin's projections of the states", "program": "our DFT code", "known_error": "In our tests on 61 crystals, our DFT code and VASP agreed within 0.05 eV on a centre and 1 point on a share nine times in ten, but another choice of orbitals often changes a share by 10 to 60% of itself, and typically moves a centre by 0.1 eV, or by 0.3 for an early metal's d and 0.7 for a metal's p."}, "notes": ["Our DFT code projects the states on free atoms' orbitals, made orthogonal by Löwdin's method, and our own script averages over energy, so counts and shares are approximate.", "A shell's centre is the mean energy of the middle 80% of its filled states, over all its element's atoms, and its marks are the means around their 10% and 90% points. Its count includes its share of the bonds, so a formally empty shell has one too.", "Energies are from the valence-band top, and states are counted down to −12 eV, or −17 for Tl 6s, Tl 6p, Pu 6d and Se 4p. A shell may have gaps between its marks, so its centre is a mean and needn't be a level. Weight in a distant band can pull a mark far out, and the centre too.", "In reality the 5f states of Pu are much changed by spin–orbit coupling and by correlation, which are left out, so their figures are only a rough guide.", "The shares of the highest filled and the lowest empty state are means over any states that are degenerate with them. Those within 0.3 eV can differ, since a flatter band nearby can outweigh that state.", "The rest of the states lies in shells that aren't named, such as most elements' outer s, or in no orbital, as between the atoms. Most metals' empty p shells aren't projected on, so their neighbours' counts and shares take in part of that weight.", "The d shell of Pu is wide enough to take in part of the neighbours' states, so its weight in the filled states can be too high.", "These states are calculated without spin–orbit coupling, which would split Se 4p and Tl 6p, and could mix or swap the make-up of the band edges.", "The remaining notes are on the crystal's structure and ground state.", "A partly filled 5f shell has several states in r²SCAN, and a calculation can end in one that is up to 0.1 eV per atom above the lowest, with another gap and another ranking of the magnetic orders.", "r²SCAN puts the filled 5f levels of plutonium too high and the empty ones too low, so the real gap may be much wider than r²SCAN's.", "The ground state's band edges weren't searched for again with spin–orbit coupling, so its gap with that may be too wide. The ground state's two gaps alone don't show whether spin–orbit coupling has inverted the bands.", "With spin–orbit coupling a gap in r²SCAN+rVV10 is usually too narrow, unless the bands are inverted, so it needn't be nearer the real one than the gap without.", "r²SCAN+rVV10 can choose the wrong magnetic order, or give one to a crystal that really has none."], "caution": "The crystal's structure or ground state is in some doubt; see the notes after the results.", "structure": {"origin_choice": 2, "cell": {"a": 6.286, "c": 8.224}, "sites": [["Tl", "2a", 0.25, 0.25, 0], ["Pu", "2b", 0.25, 0.25, 0.5], ["Se", "8m", 0.1151, 0.8849, 0.2882]], "relaxed_in": "r²SCAN+rVV10", "starting_structure": "a calculated one from the Alexandria database"}, "values": {"filled_shells": {"Tl 6s": {"electrons_per_atom": 1.9, "centre_eV": -4.92, "lower_mark_eV": -6.4, "upper_mark_eV": -1.5}, "Tl 6p": {"electrons_per_atom": 0.9, "centre_eV": null, "lower_mark_eV": null, "upper_mark_eV": -1.6}, "Pu 6d": {"electrons_per_atom": 2.2, "centre_eV": null, "lower_mark_eV": null, "upper_mark_eV": -1.2}, "Pu 5f": {"electrons_per_atom": 5.3, "centre_eV": -1.01, "lower_mark_eV": -2.2, "upper_mark_eV": -0.2}, "Se 4p": {"electrons_per_atom": 4.2, "centre_eV": -3.17, "lower_mark_eV": -5.8, "upper_mark_eV": -1.2}}, "shares_within_0.3_eV_of_the_valence_band_top_percent": {"Pu 5f": 85, "Se 4p": 11, "Pu 6d": 2, "Tl 6p": 1, "the rest": 1}, "shares_within_0.3_eV_of_the_conduction_band_bottom_percent": {"Pu 5f": 85, "Se 4p": 9, "Pu 6d": 4, "Tl 6p": 1, "the rest": 2}, "shares_of_the_highest_filled_state_percent": {"Pu 5f": 74, "Se 4p": 22, "Pu 6d": 2, "the rest": 1}, "shares_of_the_lowest_empty_state_percent": {"Pu 5f": 69, "Se 4p": 16, "Pu 6d": 10, "Tl 6p": 1, "the rest": 4}}, "ground_state": {"method": "r²SCAN+rVV10", "program": "our DFT code", "energy_above_hull_meV_per_atom": 21, "magnetic_order": "antiferromagnetic", "kind_of_order_is_decided_in_this_method": false}, "notes_on_the_results": {"notes": ["Part of Tl 6p lies far down, among the s bands, which pull its lower mark down to −13.6 eV, and can pull its centre too, which comes out at −4.44 eV, so neither is given as a value.", "Part of Pu 6d lies far down, among the s bands, which pull its lower mark down to −13.8 eV, and can pull its centre too, which comes out at −4.91 eV, so neither is given as a value.", "The remaining notes are on the crystal's structure and ground state.", "The ground state's moments on plutonium are the spins alone, without the orbital moments that spin–orbit coupling brings. The real moments on plutonium, and their order, may be quite different, or they may vanish.", "The magnetic order is undecided, since the states that were compared may fill their orbitals differently."]}, "run_times": {"this_property": ["Our DFT code, r²SCAN+rVV10 single point with density of states (24 atoms, 4×4×4 k-mesh, 7×7×7 k-mesh for the density of states, spin-polarised): 6.8 min on 16 vCPUs (Intel Xeon)."]}}